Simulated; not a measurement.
{"formula": "ScCo4B", "space_group": "P6/mmm", "property": "electric field gradients and quadrupole couplings", "method": {"name": "r²SCAN", "program": "dft", "known_error": "In our tests on 74 crystals, none a known magnet or with a U, 83 quadrupole couplings lay typically 10% from the measured ones, but small ones can be far off, and in four salts with nearly degenerate d orbitals Fe's Mössbauer splittings were mostly 1.6 to 3 times too large."}, "notes": ["The gradients are for atoms at rest. Vzz is the tensor's principal value of largest size. A coupling is the size of eQVzz/h, for the isotope's tabulated quadrupole moment Q (Stone, IAEA, INDC(NDS)-0833, 2021). A site's number counts its element's sites in the structure's order.", "The remaining notes are on the crystal's structure and ground state.", "r²SCAN puts the magnetic metals Cr, Fe and Co too low in energy beside many of their compounds, so one that has been made can seem unstable, most of all where that element is among its competing phases.", "r²SCAN can give a metal moments that are too large, or that the real one lacks, and can choose the wrong order."], "caution": "Some of these results are doubtful; see the notes after them.", "values": {"sites": {"Sc1": {"Vzz_1e21_V_per_m2": 2.59, "asymmetry": 0.0, "isotope": "45Sc", "quadrupole_coupling_size_MHz": 13.8, "highest_NQR_line_MHz": 2.95}, "Sc2": {"Vzz_1e21_V_per_m2": 1.91, "asymmetry": 0.0, "isotope": "45Sc", "quadrupole_coupling_size_MHz": 10.2, "highest_NQR_line_MHz": 2.18}, "Co1": {"Vzz_1e21_V_per_m2": -5.31, "asymmetry": 0.0, "isotope": "59Co", "quadrupole_coupling_size_MHz": 54.0, "highest_NQR_line_MHz": 11.6}, "Co2": {"Vzz_1e21_V_per_m2": -3.22, "asymmetry": 0.99, "isotope": "59Co", "quadrupole_coupling_size_MHz": 32.7, "highest_NQR_line_MHz": 6.26}, "B": {"Vzz_1e21_V_per_m2": -0.66, "asymmetry": 0.0, "Vzz_axis": "along c", "isotope": "11B", "quadrupole_coupling_size_MHz": 0.644, "highest_NQR_line_MHz": 0.322}}}, "structure": {"cell": {"a": 4.87, "c": 6.779}, "sites": [["Sc", "1a", 0, 0, 0], ["Sc", "1b", 0, 0, 0.5], ["Co", "2c", "1/3", "2/3", 0], ["Co", "6i", 0.5, 0, 0.2845], ["B", "2d", "1/3", "2/3", 0.5]], "relaxed_in": "r²SCAN", "starting_structure": "a calculated one from the Alexandria database"}, "ground_state": {"method": "r²SCAN", "program": "dft", "energy_above_hull_meV_per_atom": 82, "magnetic_order": "antiferromagnetic", "kind_of_order_is_decided_in_this_method": false}, "notes_on_the_results": {"notes": ["By Löwdin's projections, B's p orbital along the axis of Vzz holds 1.03 electrons, and the two across it 0.93 each on average. These counts move charge from anions to cations, so they compare only between sites with like neighbours, and to about 0.03 electron. In our tests an imbalance of under 0.2 electron followed the gradient poorly.", "At Sc1, Sc2, Co1 and Co2, a coarser mesh of k-points may change the gradient by up to a quarter, or by 0.04 × 10²¹ V/m² where it is small.", "The gradients are those of the magnetic state, whose order, uneven filling of the orbitals or slight distortion can give a site a gradient or an asymmetry that the structure's symmetry forbids. Where it makes a site's atoms differ, the largest is given. Vzz runs from −0.66 to −0.56 at B, from +0.99 to +1.91 at Sc2 and from −3.22 to +2.42 at Co2. An NQR line leaves out the hyperfine field of that order, which would split it.", "Where the asymmetry is near 1, Vzz's sign and axis say little.", "The remaining notes are on the crystal's structure and ground state.", "The magnetic order is undecided, since the lowest states are too close to rank with confidence.", "In its magnetic order, a distortion shifts atoms by up to 0.06 Å, which is averaged out in the structure that is given."]}, "run_times": {"this_property": ["r²SCAN single point with electric field gradients, 2 runs (48 atoms, spin-polarised): 1.7 min (162 k-points) and 2.8 min (242 k-points) on 16 vCPUs (AMD EPYC).", "r²SCAN single point (48 atoms, 200 k-points, spin-polarised): 2.5 min on 16 vCPUs (AMD EPYC).", "Together these used 1.8 vCPU-hours."]}}